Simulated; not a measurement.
{"formula": "HgHF3", "space_group": "P2_1/c", "property": "band gap", "method": {"name": "HSE06, without phonons or spin–orbit coupling, but for the values that name the coupling", "program": "dft", "known_error": "In our tests on 150 semiconductors to which it gave 1 to 4 eV, HSE06 missed the measured gap by 0.3 eV on average, and was up to about 1 eV too narrow in ionic ones."}, "notes": ["HSE06's band edges were sought on its k-mesh, at points where the ground state's bands lie at or near their edges, and where its own levels pointed to a narrower gap. So a place that symmetry doesn't fix is usually taken from those bands, and is only rough.", "The change that spin–orbit coupling makes to the gap is from HSE06 made self-consistent with it.", "In our tests on 16 gaps under 4 eV, HSE06 with the coupling was 0.2 eV narrower than measured on average, and it can be 1 eV narrower in an ionic crystal.", "Coordinates of k are in the reciprocal axes of the conventional cell."], "structure": {"cell": {"a": 5.149, "b": 6.258, "c": 8.318, "beta": 112.64}, "sites": [["Hg", "4e", 0.1434, 0.1472, 0.2091], ["H", "4e", 0.2961, 0.5583, 0.0784], ["F", "4e", 0.1273, 0.1535, 0.9341], ["F", "4e", 0.2263, 0.6098, 0.9228], ["F", "4e", 0.3679, 0.5207, 0.2117]], "relaxed_in": "r²SCAN", "starting_structure": "a calculated one from the Alexandria database"}, "values": {"band_gap_eV": 3.55, "gap_type": "indirect", "valence_top_at": "near k = (0.33, 0, −0.08)", "conduction_bottom_at": "Γ", "least_direct_gap_eV": 3.6, "least_direct_gap_at": "Γ", "band_gap_with_spin_orbit_eV": 3.35, "gap_type_with_spin_orbit": "indirect, but nearly direct", "least_direct_gap_with_spin_orbit_eV": 3.38}, "ground_state": {"method": "r²SCAN", "program": "dft", "energy_above_hull_meV_per_atom": 23, "band_gap_eV": 2.2, "band_gap_with_spin_orbit_eV": 1.99, "magnetic_order": "none"}, "run_times": {"this_property": ["HSE06 single point with band energies, 2 runs (20 atoms): 25 s (16 k-points, bands at 2 k-points) and 30 s (40 k-points, bands at 5 k-points) on 16 vCPUs (Intel Xeon).", "HSE06+SOC single point with band energies (20 atoms, 16 k-points, bands at 2 k-points): 2.6 min on 16 vCPUs (Intel Xeon).", "Together these used 57 vCPU-minutes."]}}